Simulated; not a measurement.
{"formula": "La2W3O12", "space_group": "C2/c", "property": "a calculation that gave no result", "of": {"calculation": "a search for hops in a learned potential", "settings": {"ion": "O", "by": "vacancy"}}, "method": {"name": "a search for hops in a learned potential, for the crystal as relaxed in r²SCAN", "program": "UPET 0.3.1, and the DFT code"}, "notes": ["The remaining notes are on the crystal's structure and ground state.", "In a wide-gap oxide of Ti, V, Nb, Ta, Mo or W, the gap in r²SCAN is typically 0 to 15% below the measured edge of absorption, by our tests."], "structure": {"cell": {"a": 7.902, "b": 11.846, "c": 11.717, "beta": 109.42}, "sites": [["La", "8f", 0.1816, 0.1264, 0.096], ["W", "4e", 0, 0.8819, 0.25], ["W", "8f", 0.1543, 0.3537, 0.5464], ["O", "8f", 0.0123, 0.0404, 0.8853], ["O", "8f", 0.0685, 0.3001, 0.9617], ["O", "8f", 0.1179, 0.2126, 0.4266], ["O", "8f", 0.1373, 0.4613, 0.4413], ["O", "8f", 0.1909, 0.2043, 0.7803], ["O", "8f", 0.219, 0.4223, 0.69]], "relaxed_in": "r²SCAN", "starting_structure": "a calculated one from the Materials Project"}, "ground_state": {"method": "r²SCAN", "program": "dft", "energy_above_hull_meV_per_atom": 0, "magnetic_order": "none"}, "notes_on_the_results": {"notes": ["No barrier is given for O by vacancies, since the search in the learned potential failed to reach the saddle of a hop that may decide the barrier, and a second search, in PET-OMat, gave no sound path either. So DFT had no sound path to calculate. The search ran in the learned potential PET-MAD, in a supercell of 68 atoms that repeats every 7.9 Å, with the crystal's lattice held. The vacancy and its saddles were then relaxed again in a cell of 272 atoms (16.2 Å), whose energies are given. The potential has no notion of charge. The vacancy is lowest at O5 (1 atom of W has moved 1.1 Å). It is 0.10 eV higher at O3; 0.11 eV higher at O6; 0.63 eV higher at O2; and 0.65 eV higher when split, with one O between two empty sites, O3 and O6, that lie 2.69 Å apart (that O has 1 W at 1.79 Å and 1 La at 2.54 Å). A plain vacancy at O1 isn't stable. Energies are counted from the vacancy's lowest form. The vacancy's lowest hops are one from O6 to O2, of 2.78 Å, with its saddle at 0.66 eV (1.04 in the smaller cell); one from O3 to the split form on O3/O6, in which 2 atoms move together, by 2.39 and 1.06 Å, at 0.69 eV in the smaller cell; one from the split form on O3/O6 to the split form on O3/O6, in which 3 atoms move, but not in step, by 2.39, 1.06 and 1.06 Å, at 0.69 eV in the smaller cell; one from O3 to O3, of 2.39 Å, at 0.69 eV in the smaller cell; one from O5 to O3, in which 2 atoms move together, by 3.11 and 2.84 Å, at 0.79 eV (1.01 in the smaller cell). A saddle that is given only for the smaller cell couldn't be followed into the larger. Of 55 candidate hops, 29 were followed to a saddle. As the potential relaxes them, without DFT, the hops that it followed to a saddle cross the crystal along [101] at 0.86 eV, which fails a check and may be far off. That figure doesn't count as a value. Halfway along, and roughly relaxed by the potential in the smaller cell, 2 hops whose saddles weren't reached lie at 0.15 eV (though its saddle is probably over 0.23) and 0.67 eV. The search broke down there, so that is no result. The search was then repeated with PET-OMat as the potential. As the potential relaxes them, without DFT, the hops that it followed to a saddle cross the crystal along [201] at 1.52 eV, which is at best an upper limit. That figure doesn't count as a value. Halfway along, and roughly relaxed by the potential in the smaller cell, 3 hops whose saddles weren't reached lie at 0.19 eV, 0.59 eV and 0.67 eV. The search broke down there, so that is no result. Every barrier, place, length and energy here, but the perfect crystal's, comes from structures that the learned potential relaxed and DFT didn't. Fixed settings of the search for hops, unless a run says otherwise: BFGS relaxes the defect's forms to 0.015 eV/Å or for 150 steps, whichever comes first. Each hop is first relaxed halfway along, in up to 5 of the roomiest ways past the atoms in between. Only hops that may bear on a barrier, and a few more, get a band, by one of those ways. Another way gets one only if its middle lies below that band's top, so a lower way can be missed. A band starts with 5 to 9 images between its ends, and has springs of 1 eV/Å² and the improved tangent. FIRE moves it to 0.3 eV/Å or for 25 steps, and then, with its top image climbing and looser limits for the others, to 0.04 eV/Å or for 80 steps. A band that passes a resting place is split there. A top image that hasn't settled is then moved on its own, by BFGS. A hop is given up if its ends relax to other places, if over 0.12 eV/Å is left on its top image, or if an atom jumps over 2.2 Å between images. In a larger cell BFGS relaxes each form and saddle to 0.01 eV/Å or for 110 steps, with a saddle kept from moving along its unstable mode, or along its band if none is found. It counts as lost there if its fastest atom's distance to one of its 4 nearest neighbours changes by over 0.3 Å. Any band still running 120 minutes into the search is stopped, and so is any relaxation at 180 minutes. Fixed settings of the denser bands in PET-MAD: up to 12 hops that still have no saddle, and may decide the easiest path or the barrier that was asked for, get such bands from two starts, and keep the lower. Those have 7 to 35 images between their ends, whatever number the run has set, and springs of 5 eV/Å². FIRE moves them whole for up to 250 steps, and only then do their top images climb, by BFGS. They are given up 220 minutes into the search, and in this potential the search's other two limits on time are 180 minutes longer than usual. Within one search, any second potential only recalculates the energies, with no atom moved, and its figures aren't given here."]}, "run_times": {"this_calculation": ["The learned potential PET-MAD, relaxations and nudged elastic bands for a vacancy's hops, then single points of the smaller cell in PET-OMat (67 atoms, at least 29 paths, minima and saddles relaxed again with 271 atoms): 4.0 h on 16 vCPUs (Intel Xeon).", "The learned potential PET-OMat, relaxations and nudged elastic bands for a vacancy's hops, then single points of the smaller cell in PET-MAD (67 atoms, at least 13 paths, minima and saddles relaxed again with 271 atoms): 3.9 h on 16 vCPUs (Intel Xeon).", "Together these used 126 vCPU-hours."]}}